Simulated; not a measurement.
{"material": "amorphous SiO₂/largely crystalline HfO₂ with an oxide layer of 75% Lu and 25% Sc", "family": "dipole layers between amorphous silica and largely crystalline hafnia", "design": {"dopant": "Sc", "codopant": "Lu", "share": 75}, "added_cations_1e14_per_cm2": {"Lu": 5.44, "Sc": 1.81}, "method": "Learned potentials made this structure. NEP89 quenched the two films, and PET-MAD relaxed them, and then, with every mass set to 25 u, melted the middle of the stack at 5000 K, held it at 3200 K for 4.5 ps, cooled it to 1400 K in 9 ps and then to 100 K, and relaxed it. r²SCAN at 500 eV (PAW, Γ point, dipole correction) then relaxed it for up to 12 steps, towards 0.12 eV/Å. Atoms tagged 0 stayed where the potentials put them, and those tagged 2 moved as one body. The undoped stacks' and crystalline oxides' values were calculated beforehand in the DFT code, with the same PAW files. A threshold shift is the vacuum step of a blank, which is the same stack with a layer of HfO₂, less this stack's.", "check_against_measurements": "This method missed its check: for six elements, differences between mean shifts were 0.32 V off, where 0.25 was allowed and predicting no change gives 0.44. That supports a large change's direction, and not its size. The other quantities are unchecked. No measured shift was compared for Lu. Measured with Sc alone, in other stacks: −0.05 V for a whole film of its oxide, with fixed charge taken out (Adachi et al., ECS Transactions 11(4), 157, 2007).", "limits": "There is no silicon channel, gate metal or fixed charge, and the layer was put at the interface by hand. The potentials have no explicit long-range electrostatics. PET-MAD's energies favour large dipoles more than r²SCAN's do, so it probably exaggerates differences between layers. The slab's free faces can set its gap. The melt's height is fixed by an assumed volume for each oxide, which the added thickness mostly repeats.", "note": "This is one small glass. Its step scatters from glass to glass by 0.6 to 1.2 V, depending on the layer, so only the mean of many is a prediction. A state's shares are as the DFT code divides it among the atoms, and another division would give other shares.", "zero_of_the_shifts": "The blank only adds HfO₂ to HfO₂, which should shift nothing, yet its vacuum step lies 0.26 ± 0.05 V from that of the stack with no layer, for an unknown cause. So the zero of these shifts is unsure by about that much, and those from the blank were mostly more negative than the measured ones. This layer's mean shift is negative from the blank and positive from the stack with no layer, so the calculation doesn't show which way it moves a threshold.", "threshold_shift_of_all_cells_V": {"mean": -0.256, "standard_error": 0.078, "cells": 124, "mean_from_the_stack_with_no_layer": 0.012}, "r2SCAN": {"vacuum_step_hafnia_less_silica_eV": -1.507, "slab_gap_eV": 3.75, "highest_filled_state_shares": {"Si": 0.03, "O": 0.89, "Hf": 0.01, "Sc": 0.0, "Lu": 0.07}, "lowest_empty_state_shares": {"Si": 0.0, "O": 0.39, "Hf": 0.61, "Sc": 0.0, "Lu": 0.0}, "threshold_shift_V": 0.886, "largest_force_left_eV_per_angstrom": 0.069, "dopants": {"Lu": {"effective_coordination_number": 5.49, "oxygen_bond_angstrom": 2.221, "share_of_its_oxygens_on_Si": 0.42, "share_of_its_oxygens_on_Hf": 0.5}, "Sc": {"effective_coordination_number": 4.41, "oxygen_bond_angstrom": 2.054, "share_of_its_oxygens_on_Si": 0.8, "share_of_its_oxygens_on_Hf": 0.2}}, "Si_O_Si_bridges": 42, "oxygens_on_one_Si": 12, "O_O_bonds": 0}, "structure_from_the_learned_potentials": {"cell_angstrom": [10.5, 10.5, 29.0], "elements": "Si O O Si Si O O O O Si O O O Si O Si O Si O O O O Si O Si Si Si Si O O Si O O O Si Si Si Si O O O O Si O O O Si O O O O O O O O Si O O O O O O O O O Si O Si O Si O Si O O O Hf O O Hf O Hf Hf Hf O O Hf Hf O Hf O O O Hf O Hf O O O O O Hf Hf O O Hf O Hf O O O O O O Hf Hf O O Hf O O O O O Hf O Hf O O O Hf O Hf O O O Hf Hf O O Hf O O O O Sc Lu O O O Lu Lu O Sc O O O O O Lu O Lu O O Lu", "tags": "01111010111010101101110001110011001101001000010100111111110111100010000121221121212121122221121111212221221111211112212212112222221221121211212111111111111111111111", "positions_angstrom": [[6.169, 8.598, 8.456], [7.248, 3.313, 13.473], [10.148, 3.13, 9.807], [9.584, 10.064, 11.117], [8.756, 6.467, 12.311], [3.147, 6.063, 6.696], [3.506, 6.0, 10.722], [7.966, 6.501, 5.953], [5.532, 8.19, 9.916], [7.272, 9.807, 13.326], [0.848, 3.998, 14.046], [3.481, 0.656, 8.116], [6.331, 8.848, 12.448], [1.668, 5.991, 7.387], [7.687, 9.13, 14.74], [1.436, 3.488, 6.087], [4.932, 2.607, 14.882], [6.015, 2.289, 13.714], [7.749, 8.847, 8.647], [1.434, 7.563, 11.19], [4.943, 1.274, 10.078], [0.44, 9.892, 11.995], [9.06, 3.06, 6.433], [9.16, 4.525, 7.077], [2.323, 1.757, 8.304], [1.236, 3.412, 10.378], [4.488, 5.206, 11.732], [1.993, 6.309, 10.417], [2.502, 4.258, 5.074], [5.231, 5.897, 5.296], [8.727, 7.784, 9.449], [9.184, 4.907, 12.158], [0.892, 1.212, 8.825], [1.892, 6.64, 8.866], [5.367, 7.918, 11.529], [0.808, 2.538, 13.25], [6.396, 6.218, 6.44], [3.461, 8.7, 13.633], [6.425, 4.864, 7.377], [9.197, 1.808, 7.466], [7.883, 6.357, 13.698], [5.918, 7.503, 7.296], [6.14, 3.351, 6.8], [2.119, 2.193, 6.751], [5.834, 2.175, 7.87], [2.47, 2.984, 9.383], [3.899, 4.96, 5.724], [5.177, 2.022, 12.385], [10.445, 3.09, 5.493], [4.702, 3.563, 6.051], [9.94, 7.513, 12.774], [4.972, 3.994, 10.765], [1.134, 4.973, 10.689], [1.457, 2.598, 11.748], [3.91, 8.312, 12.107], [5.576, 2.51, 10.91], [5.655, 6.351, 11.896], [9.216, 0.843, 10.15], [7.493, 2.953, 5.918], [2.113, 10.383, 16.497], [8.228, 6.968, 10.799], [9.777, 8.837, 10.065], [6.771, 0.786, 13.948], [9.209, 6.753, 8.284], [0.376, 6.528, 6.466], [5.028, 0.92, 8.535], [8.414, 10.145, 12.221], [9.854, 1.72, 8.949], [5.696, 10.062, 8.035], [9.309, 6.097, 6.836], [1.32, 4.409, 7.447], [0.8, 8.345, 12.435], [7.448, 10.154, 22.108], [5.87, 6.109, 16.709], [2.194, 2.418, 23.874], [5.699, 3.79, 22.398], [2.379, 2.797, 16.451], [0.541, 8.416, 18.332], [3.95, 6.373, 23.501], [9.238, 3.596, 20.178], [2.198, 3.788, 22.401], [5.784, 10.129, 18.525], [9.198, 9.04, 22.401], [5.651, 8.773, 20.22], [5.701, 5.228, 23.925], [7.528, 2.23, 19.754], [0.385, 7.062, 19.748], [7.447, 7.628, 21.917], [0.45, 6.375, 23.501], [0.445, 7.627, 21.917], [9.198, 7.669, 23.874], [3.798, 8.272, 17.981], [4.013, 6.828, 16.51], [5.7, 10.478, 23.924], [2.266, 4.21, 17.866], [2.22, 3.133, 19.948], [7.424, 3.736, 18.239], [7.349, 8.652, 18.146], [2.195, 7.668, 23.876], [2.138, 6.255, 20.3], [2.197, 9.039, 22.402], [7.45, 6.374, 23.5], [3.943, 7.627, 21.918], [3.736, 5.704, 18.372], [0.448, 1.125, 23.499], [0.448, 10.152, 22.111], [0.276, 2.219, 19.834], [5.809, 6.246, 19.746], [7.491, 0.827, 18.197], [3.803, 4.72, 13.1], [0.444, 2.376, 21.915], [0.241, 3.11, 17.97], [1.667, 1.639, 14.264], [9.322, 4.661, 17.99], [7.403, 7.539, 19.822], [9.198, 10.478, 23.924], [3.942, 2.376, 21.915], [5.646, 4.731, 18.454], [0.45, 4.904, 22.111], [2.199, 10.477, 23.925], [0.812, 0.624, 18.758], [5.696, 2.419, 23.87], [2.384, 8.826, 20.263], [3.78, 7.245, 19.876], [2.201, 5.226, 23.926], [3.949, 1.125, 23.499], [9.195, 2.419, 23.87], [3.948, 4.903, 22.111], [5.696, 7.669, 23.872], [9.198, 3.79, 22.399], [8.897, 6.216, 19.264], [7.449, 1.126, 23.497], [3.948, 10.152, 22.111], [9.145, 1.037, 20.09], [4.275, 3.264, 18.158], [5.698, 9.04, 22.4], [4.132, 2.148, 19.822], [7.444, 2.379, 21.914], [5.708, 3.572, 20.259], [2.175, 9.694, 18.327], [9.199, 5.228, 23.924], [9.181, 8.581, 20.309], [7.449, 4.905, 22.109], [8.848, 5.527, 16.251], [8.638, 3.094, 11.597], [3.786, 0.855, 15.624], [5.539, 0.084, 16.619], [3.888, 10.174, 13.984], [0.685, 5.544, 18.278], [7.541, 7.131, 15.577], [9.336, 9.947, 18.58], [7.13, 2.606, 10.562], [2.878, 3.875, 14.653], [9.575, 10.439, 16.557], [4.11, 7.692, 14.769], [5.859, 1.054, 20.033], [2.78, 5.312, 16.079], [3.765, 0.45, 18.819], [0.535, 1.484, 16.276], [1.84, 8.4, 13.656], [9.04, 4.144, 14.458], [9.037, 2.529, 15.836], [9.729, 2.246, 13.051], [7.748, 0.751, 16.024]]}, "structure_after_r2SCAN": {"cell_angstrom": [10.5, 10.5, 29.0], "elements": "Si O O Si Si O O O O Si O O O Si O Si O Si O O O O Si O Si Si Si Si O O Si O O O Si Si Si Si O O O O Si O O O Si O O O O O O O O Si O O O O O O O O O Si O Si O Si O Si O O O Hf O O Hf O Hf Hf Hf O O Hf Hf O Hf O O O Hf O Hf O O O O O Hf Hf O O Hf O Hf O O O O O O Hf Hf O O Hf O O O O O Hf O Hf O O O Hf O Hf O O O Hf Hf O O Hf O O O O Sc Lu O O O Lu Lu O Sc O O O O O Lu O Lu O O Lu", "tags": "01111010111010101101110001110011001101001000010100111111110111100010000121221121212121122221121111212221221111211112212212112222221221121211212111111111111111111111", "positions_angstrom": [[6.169, 8.598, 8.456], [7.512, 3.359, 13.393], [10.209, 3.141, 9.792], [9.728, 10.051, 11.02], [8.944, 6.562, 12.327], [3.147, 6.063, 6.696], [3.629, 6.006, 10.648], [7.966, 6.501, 5.953], [5.574, 8.203, 9.923], [7.469, 9.791, 13.268], [1.104, 3.98, 13.936], [3.481, 0.656, 8.116], [6.473, 8.841, 12.454], [1.668, 5.991, 7.387], [7.978, 9.168, 14.673], [1.436, 3.488, 6.087], [5.258, 2.629, 14.82], [6.304, 2.311, 13.63], [7.749, 8.847, 8.647], [1.611, 7.566, 11.223], [5.032, 1.275, 10.08], [0.62, 9.945, 11.845], [9.06, 3.06, 6.433], [9.16, 4.525, 7.077], [2.323, 1.757, 8.304], [1.316, 3.431, 10.317], [4.65, 5.208, 11.61], [2.101, 6.312, 10.407], [2.502, 4.258, 5.074], [5.231, 5.897, 5.296], [8.776, 7.818, 9.43], [9.388, 5.01, 12.136], [0.892, 1.212, 8.825], [1.892, 6.64, 8.866], [5.49, 7.93, 11.534], [0.989, 2.534, 13.117], [6.396, 6.218, 6.44], [3.638, 8.798, 13.636], [6.425, 4.864, 7.377], [9.197, 1.808, 7.466], [8.12, 6.424, 13.734], [5.918, 7.503, 7.296], [6.14, 3.351, 6.8], [2.119, 2.193, 6.751], [5.834, 2.175, 7.87], [2.53, 3.022, 9.301], [3.899, 4.96, 5.724], [5.422, 2.101, 12.327], [10.445, 3.09, 5.493], [4.702, 3.563, 6.051], [10.126, 7.619, 12.775], [5.118, 4.007, 10.626], [1.245, 4.976, 10.691], [1.645, 2.575, 11.632], [4.048, 8.337, 12.122], [5.738, 2.533, 10.816], [5.798, 6.355, 11.837], [9.236, 0.815, 10.109], [7.493, 2.953, 5.918], [2.576, 10.292, 16.352], [8.348, 7.062, 10.841], [9.904, 8.847, 9.94], [7.048, 0.812, 13.852], [9.209, 6.753, 8.284], [0.376, 6.528, 6.466], [5.028, 0.92, 8.535], [8.597, 10.057, 12.152], [9.854, 1.72, 8.949], [5.696, 10.062, 8.035], [9.309, 6.097, 6.836], [1.32, 4.409, 7.447], [0.986, 8.441, 12.405], [8.019, 10.007, 21.919], [6.344, 6.016, 16.528], [2.766, 2.271, 23.685], [6.27, 3.643, 22.21], [2.868, 2.627, 16.3], [1.091, 8.252, 18.132], [4.521, 6.226, 23.312], [9.789, 3.46, 20.002], [2.769, 3.641, 22.212], [6.33, 9.994, 18.378], [9.769, 8.893, 22.212], [6.239, 8.636, 20.035], [6.272, 5.081, 23.736], [8.07, 2.094, 19.582], [0.935, 6.918, 19.568], [8.018, 7.481, 21.728], [1.021, 6.228, 23.312], [1.016, 7.48, 21.728], [9.769, 7.522, 23.686], [4.331, 8.116, 17.811], [4.458, 6.667, 16.334], [6.271, 10.331, 23.735], [2.79, 4.059, 17.702], [2.78, 2.995, 19.785], [7.956, 3.601, 18.077], [7.898, 8.441, 17.898], [2.766, 7.521, 23.688], [2.69, 6.116, 20.125], [2.768, 8.892, 22.214], [8.021, 6.228, 23.312], [4.514, 7.48, 21.729], [4.263, 5.545, 18.203], [1.02, 0.978, 23.31], [1.019, 10.006, 21.922], [0.833, 2.076, 19.662], [6.37, 6.107, 19.536], [8.035, 0.667, 18.059], [4.024, 4.678, 12.984], [1.016, 2.229, 21.726], [0.773, 2.952, 17.807], [1.854, 1.602, 14.086], [9.858, 4.509, 17.843], [7.967, 7.383, 19.634], [9.769, 10.331, 23.736], [4.513, 2.229, 21.726], [6.18, 4.597, 18.242], [1.021, 4.757, 21.923], [2.77, 10.33, 23.736], [1.375, 0.435, 18.689], [6.267, 2.273, 23.681], [2.946, 8.682, 20.083], [4.327, 7.09, 19.695], [2.772, 5.08, 23.737], [4.52, 0.979, 23.31], [9.767, 2.273, 23.682], [4.52, 4.756, 21.922], [6.267, 7.522, 23.684], [9.77, 3.643, 22.21], [9.443, 6.059, 19.127], [8.02, 0.979, 23.309], [4.519, 10.005, 21.922], [9.689, 0.916, 19.922], [4.821, 3.111, 17.955], [6.269, 8.893, 22.211], [4.679, 2.016, 19.631], [8.015, 2.232, 21.725], [6.24, 3.44, 20.065], [2.713, 9.533, 18.136], [9.771, 5.081, 23.736], [9.734, 8.442, 20.116], [8.02, 4.758, 21.92], [9.329, 5.492, 16.188], [8.739, 3.227, 11.554], [4.318, 0.838, 15.695], [6.094, -0.014, 16.491], [4.204, 10.233, 13.977], [1.218, 5.384, 18.14], [8.048, 7.201, 15.672], [9.906, 9.826, 18.412], [7.287, 2.646, 10.445], [3.175, 3.735, 14.476], [10.046, 10.328, 16.379], [4.246, 7.73, 14.74], [6.394, 0.919, 19.872], [3.21, 5.154, 15.941], [4.318, 0.323, 18.594], [0.995, 1.376, 16.077], [2.0, 8.601, 13.64], [9.356, 4.168, 14.384], [9.476, 2.503, 15.725], [9.907, 2.31, 12.898], [8.229, 0.691, 15.868]]}, "run_times": ["melt and quench of 2 cells with the learned potential PET-MAD, 64 runs (164 atoms): 2,024 to 5,140 s each on 4 vCPUs (AMD EPYC, Intel Xeon).", "r²SCAN relaxation, 128 runs (164 atoms): 130 to 1,020 s each on 16 vCPUs (AMD EPYC, Intel Xeon).", "HSE06 single point, 4 runs (164 atoms): 425 to 596 s each on 16 vCPUs (AMD EPYC)."]}